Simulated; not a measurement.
{"formula": "La3CeNd2N6", "space_group": "C2/m", "property": "optical response and colour of a metal", "method": {"name": "r²SCAN", "program": "our DFT code", "known_error": "In our tests on 21 metals, its reflectance near 633 nm missed the measured one by 4 percentage points in the median, but by 19 to 28 in copper, TiN and AuAl₂, and in an earlier test by 38 in VN."}, "notes": ["The spectrum is that of independent particles, without local fields or spin–orbit coupling. The free electrons' damping isn't calculated, but taken as 0.1 eV. The transitions between bands are smeared by 0.1 eV, and their lifetimes, which would smooth peaks and dips, are left out.", "A reflectance is a flat surface's at normal incidence, and the colour is that of its mirror reflection in daylight. They and ε are means over polarisations. The film is free-standing and has that mean ε, and the sunlight is AM1.5G. The sphere is far smaller than the wavelength, and a value for a range is a mean over photon energy.", "The lowest plasmon is taken as the first energy at which ε₁ rises through zero with an ε₂ under 2, or under 5 if that zero is sharp. The strongest peak of energy loss can lie far higher. Over 8 eV ε₁ often grazes zero, so the plasmon can be many eV wide, and another zero could have counted. Its energy hasn't been tested against measurement.", "The remaining notes are on the crystal's structure and ground state.", "Nd is calculated as trivalent, with its 4f electrons held in the core, so their moment and levels are left out. Its PAW file is pslibrary's, regenerated with an added f projector that was set by agreement with VASP.", "r²SCAN leaves the 4f electron of trivalent Ce at the Fermi level, which can make an insulator a metal. A partly filled 4f shell has several states in r²SCAN, and a calculation can end in one that is up to 0.1 eV per atom above the lowest."], "values": {"unscreened_plasma_energy_of_free_electrons_eV": 2.71, "least_unscreened_plasma_energy_over_polarisations_eV": 2.63, "polarisation_of_plasmon_and_onset": "none, as they are those of the mean ε", "lowest_plasmon_eV": 12.17, "interband_onset_eV": null, "reflectance_percent": {"450 nm": 26, "550 nm": 27, "633 nm": 24, "650 nm": 24}, "permittivity_at_633_nm": {"ε1": 6.8, "ε2": 4.1}, "interband_ε2": {"0.5 eV": 4.4, "0.75 eV": 5.5, "1 eV": 9.2, "1.25 eV": 3.1, "1.5 eV": 1.3, "2 eV": 4.1, "3 eV": 5.4, "5 eV": 3.4}, "colour_CIELAB": {"L*": 58, "a*": -3, "b*": 0, "C*": 3}, "sunlight_absorbed_by_an_opaque_piece_percent": 71, "daylight_through_a_10_nm_film_percent": 58, "width_of_hyperbolic_range_eV": 0.0, "absorption_of_a_small_sphere_in_water_um2_per_um3": {"400 to 700 nm": 11, "700 to 1350 nm": 10}, "mean_interband_ε2_from_800_to_2500_nm": 4.9}, "structure": {"cell": {"a": 6.356, "b": 11.006, "c": 6.382, "beta": 109.38}, "sites": [["La", "2a", 0, 0, 0], ["La", "4g", 0, 0.334, 0], ["Ce", "2d", 0, 0.5, 0.5], ["Nd", "4h", 0, 0.1667, 0.5], ["N", "4i", 0.2595, 0, 0.7397], ["N", "8j", 0.2386, 0.3403, 0.7373]], "relaxed_in": "r²SCAN", "starting_structure": "a calculated one from the Alexandria database"}, "ground_state": {"method": "r²SCAN", "program": "our DFT code", "energy_above_hull_meV_per_atom": 1, "magnetic_order_without_the_4f_moments_of_Nd": "none"}, "notes_on_the_results": {"notes": ["The free electrons' plasma energy is 2.71 eV (2.8 at 34° from a, 2.7 at 14° from c and 2.6 along b). The mean ε₁ first rises through zero at 0.81 eV, but with an ε₂ of 8.0 that is too damped to count as a plasmon. The lowest zero that is sharp, or has little loss, is the plasmon at 12.17 eV.", "Up to 8 eV, the mean ε₂ of the transitions between bands has local peaks of 9.6 at 1.0 eV and 5.8 at 2.6 eV. It is already over 1 at 0.3 eV, the lowest energy that is looked at, so no onset is given. A clear window, in which it stays under 1 just above the plasmon, is looked for only where the plasmon lies under 5 eV.", "Between 0.5 and 5 eV, a small sphere of it in water absorbs with its most prominent peak at 1.20 eV, where its cross-section for each volume is 22 μm² per μm³ and ε is −1.5 + 4.1i for the polarisation that absorbs most. The sphere's plasmon needs ε₁ near −3.5 and a small ε₂.", "Correlation, which makes the electrons of a narrow f band heavier, is left out, so the real plasma energies are probably lower. The 4f electrons of Nd are held in the core, so every transition from or to them is missing. r²SCAN misplaces the f levels of La and Ce, so the transitions from or to them are unreliable.", "The remaining notes are on the crystal's structure and ground state.", "The ground state's Fermi level lies about 0.8 eV above a gap of about 0.3 eV, with 1 electron between them for every 12 atoms."]}, "run_times": {"this_property": ["Our DFT code, r²SCAN single point with independent-particle optics (12 atoms, 288 k-points, 144-point k-mesh for the optics, 171 bands, k·p interpolation between the k-points): 68 s on 16 vCPUs (Intel Xeon)."]}}